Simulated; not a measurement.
{"formula": "Ru2MnAl", "space_group": "P4/mmm", "property": "electric field gradients and quadrupole couplings", "method": {"name": "r²SCAN", "program": "dft", "known_error": "In our tests on 74 crystals, none a known magnet or with a U, 83 quadrupole couplings lay typically 10% from the measured ones, but small ones can be far off, and in four salts with nearly degenerate d orbitals Fe's Mössbauer splittings were mostly 1.6 to 3 times too large."}, "notes": ["The gradients are for atoms at rest. Vzz is the tensor's principal value of largest size. A coupling is the size of eQVzz/h, for the isotope's tabulated quadrupole moment Q (Stone, IAEA, INDC(NDS)-0833, 2021).", "The remaining notes are on the crystal's structure and ground state.", "r²SCAN can give a metal moments that are too large, or that the real one lacks, and can choose the wrong order."], "caution": "Some of these results are doubtful; see the notes after them.", "values": {"sites": {"Ru": {"Vzz_1e21_V_per_m2": 1.66, "asymmetry": 0.09, "isotope": "101Ru", "quadrupole_coupling_size_MHz": 18.5, "highest_NQR_line_MHz": 5.53}, "Mn": {"Vzz_1e21_V_per_m2": 1.02, "asymmetry": 0.17, "isotope": "55Mn", "quadrupole_coupling_size_MHz": 8.17, "highest_NQR_line_MHz": 2.44}, "Al": {"Vzz_1e21_V_per_m2": -0.59, "asymmetry": 0.31, "Vzz_axis": "along c", "isotope": "27Al", "quadrupole_coupling_size_MHz": 2.08, "highest_NQR_line_MHz": 0.613}}}, "structure": {"cell": {"a": 2.968, "c": 5.996}, "sites": [["Ru", "2g", 0, 0, 0.2478], ["Mn", "1c", 0.5, 0.5, 0], ["Al", "1d", 0.5, 0.5, 0.5]], "relaxed_in": "r²SCAN", "starting_structure": "a calculated one from the Open Quantum Materials Database"}, "ground_state": {"method": "r²SCAN", "program": "dft", "energy_above_hull_meV_per_atom": 35, "magnetic_order": "antiferromagnetic"}, "notes_on_the_results": {"notes": ["By Löwdin's projections, Al's p orbital along the axis of Vzz holds 0.84 electrons, and the two across it 0.73 each on average. These counts move charge from anions to cations, so they compare only between sites with like neighbours, and to about 0.03 electron. In our tests an imbalance of under 0.2 electron followed the gradient poorly.", "At Ru and Mn, a coarser mesh of k-points may change the gradient by up to a quarter, or by 0.04 × 10²¹ V/m² where it is small.", "The gradients are those of the magnetic state, whose order, uneven filling of the orbitals or slight distortion can give a site a gradient or an asymmetry that the structure's symmetry forbids. Where it makes a site's atoms differ, the largest is given. Vzz runs from +0.68 to +1.66 at Ru. An NQR line leaves out the hyperfine field of that order, which would split it.", "The remaining notes are on the crystal's structure and ground state.", "The crystal lies 35 meV per atom above another structure of this formula, one from the Materials Project in space group Fm-3m.", "In its magnetic order, a distortion shifts atoms by up to 0.02 Å, which is averaged out in the structure that is given."]}, "run_times": {"this_property": ["r²SCAN single point with electric field gradients, 2 runs (16 atoms, spin-polarised): 44 s (396 k-points) and 74 s (896 k-points) on 16 vCPUs (Intel Xeon).", "r²SCAN single point (16 atoms, 1,024 k-points, spin-polarised): 74 s on 16 vCPUs (AMD EPYC).", "Together these used 51 vCPU-minutes."]}}